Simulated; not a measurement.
{"formula": "EuMnO3", "space_group": "Pnma", "property": "relaxed structure and ground state", "method": {"name": "revPBE", "program": "dft", "in_general": "The crystal is relaxed with density functional theory in a plane-wave PAW code, using revPBE, a GGA functional, with spin. DFT starts from a learned potential's guess (PET-MAD or PET-OMat) where that lies near the starting structure, and from the starting structure too where the guess goes far. A few collinear magnetic orders are tried wherever a moment survives, and the relaxation keeps the starting symmetry unless such an order lowers it. All this is at 0 K, for perfectly ordered crystals, without zero-point energy, spin–orbit coupling, a Hubbard U or long-range dispersion forces.", "caveats": ["The ground state's runs didn't search the filling of the open d or f shell, so a state of lower energy, perhaps with a gap, may have been missed."]}, "notes": ["Eu's 4f electrons are in the valence. Functionals often place such levels poorly, and we haven't tested revPBE on them."], "caution": "Some of these results are doubtful; see the notes after them.", "values": {"volume_Å3_per_atom": 11.66, "density_g_per_cm3": 7.26, "formation_energy_eV_per_atom": -2.234, "band_gap_eV": 0.0, "magnetic_order": "ferrimagnetic", "net_spin_moment_μB_per_formula_unit": 2.98, "largest_atomic_spin_moment_μB": 6.27}, "structure": {"cell": {"a": 5.514, "b": 7.745, "c": 5.461}, "sites": [["Eu", "4c", 0.0385, 0.25, 0.4933], ["Mn", "4a", 0, 0, 0], ["O", "4c", 0.4869, 0.25, 0.5671], ["O", "8d", 0.2131, 0.5352, 0.7134]], "relaxed_in": "revPBE", "starting_structure": "a measured one from the Crystallography Open Database", "before_relaxation": {"space_group": "Pnma", "cell": {"a": 5.866, "b": 7.448, "c": 5.34}, "sites": [["Eu", "4c", 0.0759, 0.25, 0.4841], ["Mn", "4a", 0, 0, 0], ["O", "4c", 0.47, 0.25, 0.6], ["O", "8d", 0.1746, 0.5487, 0.7065]]}}, "measured": ["Measured at an unlisted temperature: a = 5.866 Å, b = 7.448 Å and c = 5.340 Å (Mori et al., Materials Letters 54, 238, 2002; COD 1531803). The relaxed volume is the same. In the measured cell, the relaxed fractional coordinates put every atom within 0.25 Å of its measured place. One Eu atom's 8 nearest O in the measured crystal lie at a mean of 2.46 Å, and in the relaxed one the same atoms lie at a mean of 2.56 Å. Either the calculation or the measurement may be at fault, since published coordinates are often much less sure than the cell."], "notes_on_the_results": {"notes": ["Relaxed EuMnO₃: space group Pnma, 20 atoms in the primitive cell, 11.66 Å³ per atom, 7.26 g/cm³", "Neighbours: Eu has 10 O (8 at 2.42 to 2.69 and 2 at 3.07 Å) [2 more O at 3.27 Å]. Mn has 6 O (2 at 1.97 and 4 at 1.98 Å) [MnO₆ octahedron]. O1 has 2 Mn at 1.97 Å (158° apart) and 4 Eu (1 at 2.42, 1 at 2.51 and 2 at 3.07 Å). O2 has 2 Mn at 1.98 Å (157° apart) and 3 Eu (1 at 2.44, 1 at 2.64 and 1 at 2.69 Å). The shortest Eu–Mn distance is 3.20 Å, Eu–Eu 3.83 Å and Mn–Mn 3.87 Å.", "DFT ends in this structure both from the starting structure and from a learned potential's guess.", "Formation energy: −2.234 eV per atom, from bcc Eu (space group Im-3m, antiferromagnetic in revPBE), α-Mn (space group I-43m, taken as ferrimagnetic, unlike the real metal) and O₂ molecules.", "A moment of about 6 μB marks Eu as trivalent, or nearly so. The real trivalent ion has no moment in its ground state, since its orbital moment, which is left out here, cancels its spin. Functionals also tend to put its one empty majority-spin 4f level too low, which can make a gap far too narrow.", "Magnetism: ferrimagnetic, with a net moment of 2.98 μB per formula unit (μ₀M = 0.595 T). Spins are opposed in all of the Eu–Mn pairs at 3.20 Å and in all at 3.32 Å. The pairs of Mn spins that O bridges at over 140° are Mn–O–Mn at 3.88 Å (157 to 158°). The moments within atomic spheres, whose radii are about 0.4 of each atom's shortest bond and so grow with it, are Eu 6.27, Mn −2.87, O1 −0.07, O2 −0.07 μB.", "This is the lowest state found from 42 collinear starts. On the structure relaxed from parallel spins, rougher runs with fewer k-points give the states these energies in meV per Eu or Mn atom, by the share of pairs that are opposed: this order (none of Mn–Mn at 3.89 Å, none of Eu–Eu at 3.84 Å, none at 3.91 Å and all of Eu–Mn at 3.21 Å), −14.1; none of Mn–Mn at 3.89 Å, half of Eu–Eu at 3.84 Å, half at 3.91 Å and 3/4 of Eu–Mn at 3.21 Å, −6.0; none of Mn–Mn at 3.89 Å, all of Eu–Eu at 3.84 Å, all at 3.91 Å and half of Eu–Mn at 3.21 Å, −2.3; parallel, 0; all of Mn–Mn at 3.89 Å, none of Eu–Eu at 3.84 Å, none at 3.91 Å and half of Eu–Mn at 3.21 Å, +66. With each relaxed and with the full k-points, this state lies 13.6 meV per Eu or Mn atom below parallel spins. The list leaves out further states, from −0.1 up.", "Band gap (revPBE): none, so it is a metal. The density of states at the Fermi level, averaged over about 0.1 eV, is 1.45 per eV per atom. Its spin polarisation is 76%, in favour of the majority spin. It isn't a half-metal: the majority spin has a gap of 0.31 eV, but the Fermi level lies 0.08 eV below it."], "on_the_method": {"caveats": ["A moment of about 6 μB marks Eu as trivalent, or nearly so. The real trivalent ion has no moment in its ground state, since its orbital moment, which is left out here, cancels its spin. Functionals also tend to put its one empty majority-spin 4f level too low, which can make a gap far too narrow."]}}, "run_times": {"this_calculation": ["revPBE single point, 27 runs (20 atoms, spin-polarised): from 16 s to 1.7 min (both of those: 72 k-points, light settings) on 4 vCPUs, summing to 14 min.", "revPBE single point, 19 runs (spin-polarised): from 9 s (40 atoms, 36 k-points, light settings) to 49 s (20 atoms, 72 k-points, light settings) on 16 vCPUs (AMD EPYC), summing to 5.3 min.", "revPBE relaxation, 6 runs (20 atoms, spin-polarised): from 8 s (72 k-points, 2 steps) to 24 s (200 k-points, 8 steps) on 16 vCPUs (AMD EPYC), summing to 1.7 min.", "revPBE single point with band energies, 2 runs (20 atoms, 392 k-points, spin-polarised): 39 s (bands at 180 k-points) and 79 s (bands at 26 k-points) on 16 vCPUs.", "Together these used 3.3 vCPU-hours."]}}